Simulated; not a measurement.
{"material": "LaSn₃ on GaN(000-1)", "family": "contacts to nitride semiconductors", "design": {"semiconductor": "GaN", "face": "(000-1)", "contact": "LaSn3"}, "name": "LaSn₃ on GaN(000-1)", "semiconductor": "GaN", "semiconductor_face": "(000-1)", "contact": "LaSn3", "contact_structure": "relaxed from COD 5910073", "contact_space_group": "Pm-3m", "spin": "none, so any magnetic order is left out", "terminating_element": null, "segregated_element": null, "method": "Periodic cells of alternating semiconductor and contact, each with two interfaces and its own orientation of the contact, which takes the strain. The learned potential PET-MAD chose each cell's endings and arrangement. Our DFT code then relaxed all but the semiconductor's middle in r²SCAN (PAW, 480 eV). A barrier joins r²SCAN's Fermi level to the bulk's HSE06 band edges through the electrostatic potential in that middle, with spin–orbit coupling in the valence edge. It is the named face's, and the interface energy is the mean of that face's and the opposite one's. The interface energy is against the bulk semiconductor and the strained contact, whose strain energy is the learned potential's, at the chemical potentials given, which are in the middle of any range that is left free, and against the pure element for any added atoms. That with no reservoir has each cell at the potentials that favour it least, of those that the two crystals allow. A relaxation has settled once its forces are under 0.12 eV/Å and the next step promises under 0.03 eV, or once they are under 0.35 eV/Å and two steps have gained under 0.03 eV.", "check_against_measurements": {"summary": "This method failed its comparison with measurements on such contacts. Against published electron barriers of 13 contacts on GaN and AlN, it was 1.16 eV off (root mean square), though studies of n-type and p-type layers differ by more than that among themselves. Within one study, the difference between two contacts was 1.00 eV off, which is worse than the 0.42 eV of predicting none. AlGaN₂, BN, most compounds and interface energies are unchecked. That comparison came before the search was made to favour stoichiometric faces, and a rerun of most of its cases was still worse than predicting none. The calculated gaps of GaN and AlN are 3.15 and 5.61 eV, against a measured 3.43 (Liu et al., MRS Proceedings) and 6.02 (Physical Review B 82, 075208, 2010). So these values are this method's, and aren't known to be a real contact's.", "properties": {}}, "notes": ["with one cell, the barrier is that of the arrangement found, and another search could give a different one", "on this polar face the barrier is rough, as the potential's slope in the semiconductor's middle is followed in a straight line to the face", "every interface is clean and at 0 K; the search lets the outer 3 to 4 Å of each crystal mix, which for a reactive metal can take up most or all of the contact, as that may be only 11 Å thick", "the search is short and can miss the lowest arrangement, and the barriers have no image lowering or band bending", "the k-mesh is shifted to leave out the zone's centre, so states at a band's very edge aren't sampled; a negative barrier means that the Fermi level lies in the band, and its size is rough", "VASP supplied the band edges' small steps from the k-mesh to the true extrema, and the spin–orbit shift", "in choosing the cells, any more or less N than a stoichiometric face has was priced at whichever end of the semiconductor's range of chemical potentials favours it least", "the search could add or remove outer atoms, so the element that meets the contact needn't be the one that usually ends this face"], "electron_barrier_eV": 1.26, "hole_barrier_eV": 1.89, "hse06_band_gap_eV": 3.15, "interface_energy_J_per_m2": 1.04, "interface_energy_with_no_reservoir_J_per_m2": 1.14, "values_are": "means over the cells", "cells_without_a_result": 0, "barrier_standard_error_eV": 0.27, "barrier_standard_error_is": "from the 0.27 eV by which such a contact's cells usually scatter", "chemical_potentials_against_the_elements_eV": {"Ga": -0.65, "N": -0.65, "La": -1.31, "Sn": -0.44}, "cells": [{"contact_face": "(111)", "contact_strains_percent": [-6.0, -6.0], "area_angstrom2": 35.2, "formula": "Ga36La5N36Sn14", "electron_barrier_eV": 1.26, "hole_barrier_eV": 1.89, "interface_energy_J_per_m2": 1.04, "rough_electron_barrier_at_the_opposite_face_eV": 0.65, "k_mesh": [6, 6, 1], "largest_force_eV_per_angstrom": 0.074, "relaxation_settled": true, "thickest_mixed_layer_angstrom": 0.0, "contact_atoms": 19, "contact_atoms_over_3.6_angstrom_from_the_semiconductors": 12, "structure_from_the_learned_potential": {"lattice_angstrom": [[6.377, 0.0, 0.0], [3.188, 5.523, 0.0], [3.211, 1.841, 38.045]], "species": ["Sn", "Sn", "La", "Sn", "Sn", "La", "Sn", "N", "Ga", "Ga", "Ga", "Ga", "N", "N", "N", "Ga", "N", "Ga", "Ga", "N", "N", "N", "Ga", "Ga", "Ga", "Ga", "Ga", "N", "N", "N", "N", "Ga", "Ga", "Ga", "Ga", "N", "N", "N", "N", "Ga", "Ga", "Ga", "Ga", "N", "N", "N", "N", "Ga", "Ga", "Ga", "Ga", "N", "N", "N", "N", "Ga", "Ga", "Ga", "Ga", "N", "N", "N", "N", "Ga", "Ga", "Ga", "Ga", "N", "N", "N", "N", "Ga", "Ga", "Ga", "Ga", "N", "N", "N", "N", "Sn", "Sn", "Sn", "La", "La", "Sn", "Sn", "Sn", "La", "Sn", "Sn", "Sn"], "cartesian_positions_angstrom": [[4.788, 4.6, -15.998], [6.375, 1.783, -15.947], [3.182, 1.844, -16.502], [8.032, 4.636, -15.924], [6.498, -0.031, -13.437], [6.387, 3.668, -13.312], [3.172, 1.833, -13.034], [6.377, 3.677, -10.259], [3.188, 0.088, -10.76], [1.674, 2.711, -10.755], [9.565, 5.52, -10.618], [4.702, 2.712, -10.759], [3.189, 3.69, -10.005], [4.791, 0.912, -10.007], [1.585, 0.91, -10.005], [3.188, 3.683, -8.062], [4.796, 2.766, -7.478], [4.786, 0.915, -8.064], [1.591, 0.916, -8.063], [1.579, 2.766, -7.479], [3.188, -0.02, -7.479], [9.565, 5.519, -7.438], [6.376, 3.679, -8.159], [0.001, -0.001, -5.487], [1.589, 2.764, -5.508], [3.189, -0.008, -5.508], [4.79, 2.764, -5.507], [4.778, 0.922, -4.88], [6.377, 3.681, -4.873], [1.599, 0.922, -4.88], [3.189, 3.675, -4.88], [4.783, 0.92, -2.917], [6.377, 3.682, -2.917], [1.594, 0.92, -2.917], [3.188, 3.682, -2.917], [0.0, 0.0, -2.277], [1.594, 2.761, -2.277], [3.188, 0.0, -2.277], [4.783, 2.761, -2.277], [0.0, 0.0, -0.32], [1.594, 2.761, -0.32], [3.188, 0.0, -0.32], [4.783, 2.761, -0.32], [4.783, 0.92, 0.32], [6.377, 3.682, 0.32], [1.594, 0.92, 0.32], [3.188, 3.682, 0.32], [4.783, 0.92, 2.277], [6.377, 3.682, 2.277], [1.594, 0.92, 2.277], [3.188, 3.682, 2.277], [0.0, 0.0, 2.917], [1.594, 2.761, 2.917], [3.188, 0.0, 2.917], [4.783, 2.761, 2.917], [0.001, 0.003, 4.868], [1.596, 2.764, 4.866], [3.189, 0.003, 4.866], [4.783, 2.764, 4.866], [4.782, 0.923, 5.51], [6.377, 3.684, 5.504], [1.595, 0.923, 5.51], [3.188, 3.683, 5.51], [6.377, 3.686, 7.452], [3.189, 3.681, 7.459], [1.598, 0.926, 7.459], [4.779, 0.926, 7.459], [-0.0, 0.003, 8.091], [7.967, 2.767, 8.102], [4.786, 2.766, 8.103], [6.376, 5.522, 8.102], [0.001, 0.005, 10.032], [6.377, 5.485, 10.057], [7.935, 2.789, 10.057], [4.821, 2.789, 10.057], [4.784, 0.925, 10.658], [1.593, 0.925, 10.659], [3.189, 3.689, 10.66], [6.377, 3.687, 10.792], [1.678, 0.98, 12.793], [4.7, 0.977, 12.793], [3.19, 3.584, 12.795], [6.379, 3.69, 13.401], [6.373, 0.006, 15.524], [4.745, 2.747, 16.215], [8.011, 2.744, 16.215], [6.375, 5.572, 16.217], [3.196, 1.842, 19.231], [8.037, 4.636, 18.768], [6.386, 1.772, 18.773], [4.73, 4.636, 18.782]]}, "structure_relaxed_in_r2scan": {"lattice_angstrom": [[6.377, 0.0, 0.0], [3.188, 5.523, 0.0], [3.356, 1.939, 38.101]], "species": ["Sn", "Sn", "La", "Sn", "Sn", "La", "Sn", "N", "Ga", "Ga", "Ga", "Ga", "N", "N", "N", "Ga", "N", "Ga", "Ga", "N", "N", "N", "Ga", "Ga", "Ga", "Ga", "Ga", "N", "N", "N", "N", "Ga", "Ga", "Ga", "Ga", "N", "N", "N", "N", "Ga", "Ga", "Ga", "Ga", "N", "N", "N", "N", "Ga", "Ga", "Ga", "Ga", "N", "N", "N", "N", "Ga", "Ga", "Ga", "Ga", "N", "N", "N", "N", "Ga", "Ga", "Ga", "Ga", "N", "N", "N", "N", "Ga", "Ga", "Ga", "Ga", "N", "N", "N", "N", "Sn", "Sn", "Sn", "La", "La", "Sn", "Sn", "Sn", "La", "Sn", "Sn", "Sn"], "cartesian_positions_angstrom": [[4.805, 4.668, -15.98], [6.445, 1.817, -15.967], [3.284, 1.898, -16.504], [8.057, 4.652, -15.918], [6.537, 0.069, -13.509], [6.343, 3.658, -13.323], [3.236, 1.869, -12.991], [6.372, 3.678, -10.254], [3.196, 0.094, -10.778], [1.681, 2.719, -10.778], [9.582, 5.532, -10.636], [4.693, 2.709, -10.744], [3.185, 3.709, -9.998], [4.806, 0.902, -9.998], [1.595, 0.92, -10.002], [3.185, 3.692, -8.067], [4.795, 2.767, -7.48], [4.79, 0.911, -8.067], [1.591, 0.918, -8.07], [1.578, 2.77, -7.476], [3.189, -0.02, -7.476], [9.569, 5.524, -7.426], [6.375, 3.68, -8.178], [0.004, 0.002, -5.487], [1.588, 2.767, -5.511], [3.191, -0.009, -5.512], [4.792, 2.766, -5.513], [4.78, 0.924, -4.877], [6.378, 3.682, -4.87], [1.603, 0.925, -4.876], [3.191, 3.677, -4.877], [4.783, 0.92, -2.917], [6.377, 3.682, -2.917], [1.594, 0.92, -2.917], [3.188, 3.682, -2.917], [0.0, 0.0, -2.277], [1.594, 2.761, -2.277], [3.188, 0.0, -2.277], [4.783, 2.761, -2.277], [0.0, 0.0, -0.32], [1.594, 2.761, -0.32], [3.188, 0.0, -0.32], [4.783, 2.761, -0.32], [4.783, 0.92, 0.32], [6.377, 3.682, 0.32], [1.594, 0.92, 0.32], [3.188, 3.682, 0.32], [4.783, 0.92, 2.277], [6.377, 3.682, 2.277], [1.594, 0.92, 2.277], [3.188, 3.682, 2.277], [0.0, 0.0, 2.917], [1.594, 2.761, 2.917], [3.188, 0.0, 2.917], [4.783, 2.761, 2.917], [-0.002, -0.001, 4.875], [1.594, 2.76, 4.872], [3.187, 0.001, 4.872], [4.781, 2.76, 4.872], [4.78, 0.92, 5.508], [6.376, 3.682, 5.501], [1.592, 0.92, 5.509], [3.187, 3.68, 5.508], [6.372, 3.679, 7.454], [3.182, 3.673, 7.466], [1.588, 0.918, 7.468], [4.771, 0.92, 7.466], [-0.011, -0.006, 8.091], [7.96, 2.758, 8.099], [4.782, 2.761, 8.098], [6.368, 5.515, 8.099], [-0.01, -0.005, 10.04], [6.372, 5.478, 10.065], [7.93, 2.78, 10.065], [4.827, 2.787, 10.062], [4.777, 0.924, 10.656], [1.583, 0.915, 10.652], [3.188, 3.676, 10.656], [6.382, 3.685, 10.792], [1.618, 0.935, 12.807], [4.665, 1.019, 12.81], [3.215, 3.532, 12.81], [6.434, 3.716, 13.474], [6.304, -0.041, 15.566], [4.839, 2.795, 16.304], [8.018, 2.703, 16.253], [6.348, 5.595, 16.255], [3.359, 1.94, 19.253], [8.137, 4.698, 18.705], [6.528, 1.872, 18.847], [4.885, 4.717, 18.848]]}}], "notes_on_the_results": {"notes": ["the search could add or remove atoms at the chemical potentials given, as if from a reservoir, and the interface energy includes what that gained; had the two crystals been their only source, with pure elements left over, the same cells would give 1.14 J/m², or less if those elements reacted in turn"]}, "run_times": ["structure search with the learned potential PET-MAD (91 atoms): 663 s on 16 vCPUs (AMD EPYC).", "r²SCAN relaxation in our DFT code (91 atoms): 106 s on 16 vCPUs (AMD EPYC).", "r²SCAN single point in our DFT code (91 atoms): 307 s on 16 vCPUs (AMD EPYC)."]}